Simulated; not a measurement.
{"formula": "IrPt3", "space_group": "R-3m", "property": "orbital make-up of the electronic states", "method": {"name": "r²SCAN, with Löwdin's projections of the states", "program": "our DFT code", "known_error": "In our tests on 61 crystals, our DFT code and VASP agreed within 0.05 eV on a centre and 1 point on a share nine times in ten, but another choice of orbitals often changes a share by 10 to 60% of itself, and typically moves a centre by 0.1 eV, or by 0.3 for an early metal's d and 0.7 for a metal's p."}, "notes": ["Our DFT code projects the states on free atoms' orbitals, made orthogonal by Löwdin's method, and our own script averages over energy, so counts and shares are approximate.", "A shell's centre is the mean energy of the middle 80% of its filled states, over all its element's atoms, and its marks are the means around their 10% and 90% points. Its count includes its share of the bonds, so a formally empty shell has one too.", "Energies are from the Fermi level, and states are counted down to −12 eV. A shell may have gaps between its marks, so its centre is a mean and needn't be a level. Weight in a distant band can pull a mark far out, and the centre too.", "Densities of states are of both spins, and are converged to about 5%, except beside narrow peaks and in dips. Those at the Fermi level are averaged over about 0.1 eV, so beside a steep edge they take in its tail.", "The rest of the states lies in shells that aren't named, such as most elements' outer s, or in no orbital, as between the atoms. Most metals' empty p shells aren't projected on, so their neighbours' counts and shares take in part of that weight.", "These states are calculated without spin–orbit coupling, which would split Ir 5d and Pt 5d."], "caution": "The crystal's structure or ground state is in some doubt; see the notes after the results.", "structure": {"cell": {"a": 2.777, "c": 26.973}, "sites": [["Ir", "3a", 0, 0, 0], ["Pt", "3b", 0, 0, 0.5], ["Pt", "6c", 0, 0, 0.2519]], "relaxed_in": "r²SCAN", "starting_structure": "a calculated one from the Alexandria database"}, "values": {"filled_shells": {"Ir 5d": {"electrons_per_atom": 7.8, "centre_eV": -3.6, "lower_mark_eV": -6.6, "upper_mark_eV": -0.7}, "Pt 5d": {"electrons_per_atom": 8.9, "centre_eV": -3.64, "lower_mark_eV": -6.5, "upper_mark_eV": -0.8}}, "states_at_the_fermi_level_per_eV_per_atom": 1.51, "mean_states_per_eV_per_atom_in_ranges_from_the_fermi_level": {"−1.5 to 0 eV": 1.14, "−0.3 to 0 eV": 1.49, "0 to 0.3 eV": 1.33, "0 to 1.5 eV": 0.71}, "shares_at_the_fermi_level_percent": {"Pt 5d": 70, "Ir 5d": 26, "the rest": 4}, "states_at_the_fermi_level_per_eV_per_atom_of_its_element": {"Ir 5d": 1.58, "Pt 5d": 1.4}}, "ground_state": {"method": "r²SCAN", "program": "our DFT code", "energy_above_hull_meV_per_atom": 40, "magnetic_order": "none"}, "notes_on_the_results": {"notes": ["Within 1.5 eV of the Fermi level the density of states, per eV and atom and averaged over about 0.1 eV, is highest (1.55) at −0.10 eV. Within 1.5 eV of the Fermi level it is lowest (0.27) at the upper end of that range.", "The remaining notes are on the crystal's structure and ground state.", "Another structure of this formula, one from Alexandria in space group P4/nmm, lies 29 meV per atom below the crystal."]}, "run_times": {"this_property": ["Our DFT code, r²SCAN single point with density of states (4 atoms, 15×15×15 k-mesh, 27×27×27 k-mesh for the density of states): 20 s on 16 vCPUs (AMD EPYC)."]}}